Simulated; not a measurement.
{"formula": "CaHI", "space_group": "P4/nmm", "property": "electric field gradients and quadrupole couplings", "method": {"name": "r²SCAN+rVV10", "program": "dft", "known_error": "In our tests on 74 crystals, 83 quadrupole couplings of various elements lay typically 10% from the measured ones, and within 25% four times in five, though small ones can be far off."}, "notes": ["The gradients are for atoms at rest. Vzz is the tensor's principal value of largest size. A coupling is the size of eQVzz/h, for the isotope's tabulated quadrupole moment Q (Stone, IAEA, INDC(NDS)-0833, 2021).", "Spin–orbit coupling is left out, which can move the gradients at and beside I. In our tests it moved some heavy elements' by next to nothing, and Bi's in Bi₂Se₃ by over half.", "Our tests had no ²H.", "The remaining notes are on the crystal's structure and ground state.", "The gap in r²SCAN+rVV10 is typically 20 to 30% too narrow, by our tests.", "With spin–orbit coupling a gap in r²SCAN+rVV10 is usually too narrow, so it needn't be nearer the real one than the gap without."], "values": {"sites": {"Ca": {"Vzz_1e21_V_per_m2": 1.4, "asymmetry": 0.0, "isotope": "43Ca", "quadrupole_coupling_size_MHz": 1.38, "highest_NQR_line_MHz": 0.296}, "H": {"Vzz_1e21_V_per_m2": -0.062, "asymmetry": 0.0, "isotope": "2H", "quadrupole_coupling_size_MHz": 0.0043, "highest_NQR_line_MHz": 0.0032}, "I": {"Vzz_1e21_V_per_m2": -1.36, "asymmetry": 0.0, "Vzz_axis": "along c", "isotope": "127I", "quadrupole_coupling_size_MHz": 22.6, "highest_NQR_line_MHz": 6.78}}}, "structure": {"origin_choice": 2, "cell": {"a": 4.002, "c": 8.773}, "sites": [["Ca", "2c", 0.25, 0.25, 0.1382], ["H", "2a", 0.75, 0.25, 0], ["I", "2c", 0.25, 0.25, 0.6826]], "relaxed_in": "r²SCAN+rVV10", "starting_structure": "a measured one from the Crystallography Open Database"}, "ground_state": {"method": "r²SCAN+rVV10", "program": "dft", "energy_above_hull_meV_per_atom": 0, "magnetic_order": "none"}, "notes_on_the_results": {"notes": ["By Löwdin's projections, I's p orbital along the axis of Vzz holds 1.81 electrons, and the two across it 1.79 each on average. These counts move charge from anions to cations, so they compare only between sites with like neighbours, and to about 0.03 electron. In our tests an imbalance of under 0.2 electron followed the gradient poorly.", "The remaining notes are on the crystal's structure and ground state.", "Its volume ends 5% smaller than in the measured structure from which it began. The calculation leaves out thermal and zero-point expansion."]}, "run_times": {"this_property": ["r²SCAN+rVV10 single point with electric field gradients (6 atoms, 294 k-points): 5 s on 4 vCPUs (AMD EPYC).", "r²SCAN+rVV10 single point (6 atoms, 294 k-points): 6 s on 4 vCPUs (AMD EPYC).", "Together these used 44 vCPU-seconds."]}}